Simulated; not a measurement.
{"property": "adsorption energy", "adsorbate": "Zr(NMe2)4", "adsorbate_name": "tetrakis(dimethylamido)zirconium", "adsorbate_formula": "C8H24N4Zr", "surface": "bare Mo(110)", "series": ["Adsorption of compounds of Zr on bare Mo(110), changing the ligands", "Adsorption of the compounds M(NMe2)4 on bare Mo(110), changing the central atom M", "Adsorption of Zr(NMe2)4 on the close-packed faces of bare metals, changing the metal", "Adsorption of Zr(NMe2)4 on the metals, nitrides and oxides that meet in selective deposition, changing the surface"], "definition": "The energy of the slab with one adsorbate, less those of the relaxed clean slab and the free adsorbate, so that a negative one means binding. It has no zero-point, thermal or spin–orbit term.", "method": "Plane-wave PAW DFT, with a dipole correction and Gaussian smearing of 0.2 eV, extrapolated to none. r²SCAN+rVV10 relaxed the slabs at a cutoff of 570 eV with a Γ-centred 3×3 mesh. rev-vdW-DF2 and vdW-DF2 each relaxed the lowest structure and its references again, with no search of its own (so a looser form may be lower in it) and with the slab scaled to its own lattice, at 510 eV (570 for vdW-DF2). The free adsorbate is in a box, at Γ with 0.01 eV of smearing, relaxed from a conformer that the learned potential OrbMol chose. The DFT code's cutoffs are the middle of a smooth edge, and its single points have its search for lower electronic states. The slab's runs have no spin.", "slab": "The slab was cut from the bulk crystal, with 4 atomic layers. The lowest 2 are held at the bulk's places. Its cell has 64 Mo, and one adsorbate on one side, which is 0.89 per nm².", "search": "The learned potential PET-MAD with D3 and another learned potential proposed poses from 240 starts and 48 further moves. DFT took a few steps in 8 trials, and went on to relax 3. The search was for the whole molecule, and didn't look for its reactions, whose products may lie much lower. Starts were put in contact, so a barrier may lie between the gas and a structure here.", "known_errors": "Against 16 measured energies of NH₃ and small organic molecules on Cu, Ag, Au and Pt, r²SCAN+rVV10 failed our check. It missed them by 0.22 eV on average (31% of their mean), always binding too strongly, and changes between like cases by 0.22 eV (42%). The other methods' errors in the energies were 11% in rev-vdW-DF2, 34% in vdW-DF2 and 55% in RPBE (4 cases). None of those adsorbates had Zr. Against the RPA on its own structures, on Cu, Ru, Mo and TiN, r²SCAN+rVV10 bound molecules more strongly by 0.42 eV on average (44%, in 38 cases), and atoms and radicals by 0.45 eV (12%, in 17). rev-vdW-DF2 did so by 21% and 13%. In 70 random cases, two searches that were at least as thorough as this one differed by over 0.05 eV in five (by up to 1.2 eV, or about 50%), and in a sixth only one of them found a minimum with the molecule whole. So a lower structure is missed in a few per cent or more. In 25 cases, 1.3 to 2 times the area moved the energy by 0.02 eV on average (1%), and 0.19 at most. On ten metallic faces two more held layers moved CO's and O's energies by 0.06 eV on average (2%), and by 0.13 at most.", "adsorption_energy_eV": {"r²SCAN+rVV10": -3.87, "rev-vdW-DF2": -3.42, "vdW-DF2": -1.92}, "agreement": "The 3 functionals agree on the sign. They span 1.95 eV, or 50% of r²SCAN+rVV10's value.", "log10_of_the_desorption_rate_per_s": {"about": "Only an estimate, which takes the binding energy for the barrier. Its prefactor of 1e16 per second is assumed, and could be off by two or three powers of ten. Each 0.1 eV of error in the energy is about another, and r²SCAN+rVV10 mostly binds too strongly, so the true rate is probably higher, and may lie outside the range. A reaction may come first.", "150 °C": {"r²SCAN+rVV10": -30, "range_over_the_functionals": [-30, -7]}, "300 °C": {"r²SCAN+rVV10": -18, "range_over_the_functionals": [-18, -1]}}, "in_r²SCAN+rVV10": {"geometry": {"about": "A bond here is a distance within 0.4 Å of the sum of two covalent radii, or 0.3 Å with H.", "binding": "3 of its N are each bonded to 1 Mo of the surface.", "bonds_to_the_surface": {"adsorbate N (which had bonds to 2 C and 1 Zr) to surface Mo": {"ang": [2.27, 2.31, 2.31], "bond_index_ICOBI": [0.38, 0.37, 0.37]}}, "height_of_its_lowest_N_over_the_outermost_Mo_ang": 2.3, "its_most_changed_bonds_free_and_adsorbed_ang": {"Zr–N": [[2.059, 2.217], [2.058, 2.184], [2.058, 2.183], [2.058, 2.092]], "C–N": [[1.443, 1.469], [1.448, 1.469], [1.443, 1.462], [1.448, 1.463]], "C–H": [[1.1, 1.126], [1.101, 1.126], [1.101, 1.114], [1.101, 1.088]]}, "largest_move_in_the_slab_but_for_H_ang": {"Mo": 0.18}, "shortest_distance_to_its_periodic_images_ang": 2.98}, "parts_of_the_energy_eV": {"straining_the_slab": 0.41, "straining_the_adsorbate": 1.38, "between_its_periodic_images_without_the_slab": -0.04, "joining_the_two_in_those_shapes": -5.62}, "rVV10's_term_within_the_whole_eV": -1.36, "bader_charges_e": {"net_on_the_adsorbate's_atoms": -0.46, "at_its_closest_bonds_before_and_after": {"adsorbate N (which had bonds to 2 C and 1 Zr)": [-1.26, -1.22], "surface Mo": [-0.07, 0.09]}}, "dipole_of_the_free_adsorbate_debye": 0.03, "work_function_clean_and_covered_eV": [4.74, 3.04], "d_band_centre_of_the_clean_site_from_the_fermi_level_eV": {"Mo": -0.22}, "other_relaxed_structures": [{"binding": "3 of its N are each bonded to 1 Mo of the surface.", "closest_bonds": ["adsorbate N (which had bonds to 2 C and 1 Zr) to surface Mo, 2.28 Å", "adsorbate N (which had bonds to 2 C and 1 Zr) to surface Mo, 2.29 Å"], "energy_from_the_same_zero_eV": -3.79}, {"binding": "Its Zr is bonded to 2 Mo of the surface; 2 of its N are each bonded to 1 Mo of the surface.", "closest_bonds": ["adsorbate Zr (which had bonds to 4 N) to surface Mo, 3.17 Å", "adsorbate Zr (which had bonds to 4 N) to surface Mo, 3.18 Å"], "energy_from_the_same_zero_eV": -3.5}], "structure": {"about": "In Å, from the slab's nearest atom, with z along the outward normal.", "cell_ang": [[10.891, 0.0, 0.0], [-3.63, 10.268, 0.0], [0.0, 0.0, 31.0]], "adsorbate": ["Zr -2.18 3.49 2.70", "C -5.30 3.24 2.91", "N -4.12 2.52 2.45", "C -4.19 1.18 3.05", "H -6.23 2.82 2.47", "H -5.42 3.15 4.00", "H -5.28 4.30 2.63", "H -4.17 1.25 4.15", "H -3.36 0.55 2.72", "H -5.12 0.67 2.75", "C 0.90 2.72 2.74", "N -0.40 2.22 2.33", "C -0.46 0.82 2.73", "H 1.02 3.78 2.53", "H 1.10 2.54 3.81", "H 1.73 2.16 2.22", "H -1.43 0.37 2.51", "H -0.24 0.68 3.80", "H 0.34 0.22 2.21", "C -2.94 6.54 2.91", "N -1.88 5.64 2.44", "C -0.63 6.13 3.03", "H -2.88 6.70 4.00", "H -3.93 6.17 2.65", "H -2.84 7.55 2.45", "H 0.23 5.55 2.69", "H -0.44 7.17 2.72", "H -0.67 6.10 4.13", "C -2.96 4.05 5.37", "N -1.89 3.28 4.76", "C -1.08 2.66 5.78", "H -3.60 4.53 4.61", "H -3.63 3.43 5.99", "H -2.58 4.87 6.01", "H -0.27 2.09 5.34", "H -0.64 3.41 6.46", "H -1.67 1.98 6.41"], "nearest_atoms_of_the_slab": ["Mo 0.00 0.00 0.00", "Mo 1.83 2.60 0.00", "Mo -0.94 2.61 0.16", "Mo -1.80 5.19 0.18", "Mo -3.66 2.56 0.18", "Mo -2.75 7.75 -0.01", "Mo -6.39 2.61 -0.01", "Mo -0.01 7.75 -0.01", "Mo 0.92 5.19 -0.03", "Mo -5.48 0.02 -0.01", "Mo -2.75 0.00 -0.03", "Mo -4.53 5.15 -0.03", "Mo 2.73 0.02 0.00", "Mo -7.27 5.19 -0.01", "Mo -5.48 7.72 -0.01"]}}, "as_the_other_functionals_relaxed_it": {"rev-vdW-DF2": {"lattice_longer_by_percent": 0.1, "binding": "Its Zr is bonded to 1 Mo of the surface; 3 of its N are each bonded to 1 Mo of the surface.", "bond_from_its_Zr_to_Mo_ang": 2.97}, "vdW-DF2": {"lattice_longer_by_percent": 2.7, "bond_from_its_N_to_Mo_ang": 2.42}}, "orbital_levels_from_the_vacuum_eV": {"about": "An empty level within 1.2 eV of the vacuum is left out.", "r²SCAN+rVV10": {"free_adsorbate": {"highest_filled": -4.71}}}, "runs_below": "They are those on the slab with its adsorbate, and any that ran out of memory. The references' had like inputs, and are left out with their warnings. The first steps were stopped after six on purpose, which the DFT code can call a failure.", "run_times": ["run in the DFT code that needed more memory, 2 runs: 66 to 95 s each on 8 vCPUs (AMD EPYC).", "relaxations with a learned potential, and not DFT (101 atoms): 56 s on one shared H100.", "search for poses with the learned potential PET-MAD-S 1.6.0 and D3 (101 atoms): 1,212 s on 16 vCPUs (Intel Xeon).", "r²SCAN+rVV10 first steps from several poses in the DFT code, 2 runs (101 atoms): 1,983 to 3,274 s each on 8 vCPUs (AMD EPYC).", "r²SCAN+rVV10 relaxation, 3 runs (101 atoms): 321 to 1,299 s each on 8 vCPUs (AMD EPYC).", "r²SCAN+rVV10 single point, 3 runs (101 atoms): 238 to 387 s each on 16 vCPUs (AMD EPYC).", "rev-vdW-DF2 relaxation (101 atoms): 325 s on 8 vCPUs (AMD EPYC).", "rev-vdW-DF2 single point (101 atoms): 86 s on 16 vCPUs (AMD EPYC).", "vdW-DF2 relaxation (101 atoms): 967 s on 16 vCPUs (AMD EPYC).", "vdW-DF2 single point (101 atoms): 101 s on 16 vCPUs (AMD EPYC)."]}